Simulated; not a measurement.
{"formula": "Ba2Pd6ZnSi", "space_group": "R-3m", "property": "relaxed structure and formation energy", "method": {"name": "r²SCAN", "program": "dft", "known_error": "On alloys and other crystals with few anions or none in our tests, it missed measured formation enthalpies by 0.05 eV per atom and volumes by 1.5% on average. Its competing phases and elements may have used any of our builds. Put on one zero, their energies agreed within 0.13 meV per atom in nine of ten, but about one magnetic run in fifty ended in another state."}, "notes": ["A learned potential took the relaxation's first steps, and DFT finished it. No distortion of lower symmetry was looked for, except any that an order of spins or orbitals brings, so the crystal may be unstable against one.", "The hull is built from a list of measured and predicted phases of these elements, in the same method. Most of those were relaxed by a learned potential and then loosely by DFT, which in a few left the potential's cell as it was.", "In our tests the cohesive energies of 22 transition metals missed by 0.4 eV per atom on average, and a compound carries its elements' errors in proportion.", "Our list of phases has no other structure of this formula, so none was compared."], "caution": "Some of these results are doubtful; see the notes after them.", "structure": {"cell": {"a": 6.815, "c": 15.808}, "sites": [["Ba", "6c", 0, 0, 0.2102], ["Pd", "18h", 0.1341, 0.8659, 0.6157], ["Zn", "3a", 0, 0, 0], ["Si", "3b", 0, 0, 0.5]], "relaxed_in": "r²SCAN", "before_relaxation": {"source": "a calculated one from the Alexandria database", "space_group": "R-3m", "cell": {"a": 6.884, "c": 15.981}, "sites": [["Ba", "6c", 0, 0, 0.2107], ["Pd", "18h", 0.1343, 0.8657, 0.6145], ["Zn", "3a", 0, 0, 0], ["Si", "3b", 0, 0, 0.5]]}}, "values": {"formation_energy_eV_per_atom": -0.612, "energy_above_hull_meV_per_atom": 65, "cohesive_energy_eV_per_atom": 4.09, "band_gap_eV": 0.0, "states_at_fermi_level_per_eV_per_atom": 0.08, "unenhanced_sommerfeld_coefficient_mJ_per_K2_per_mol_of_atoms": 0.19, "density_g_per_cm3": 7.89, "volume_Å3_per_atom": 21.19, "magnetic_order": "none", "dimensions_of_bonding": 3, "is_polar": false, "nearest_neighbours_Å": {"Pd–Si": 2.42, "Pd–Zn": 2.49, "Ba–Pd": 3.18}, "neighbours": {"Ba": "12 Pd (3 at 3.18, 3 at 3.44 and 6 at 3.61 Å) and 1 Zn at 3.32 Å", "Pd": "1 Si at 2.42 Å, 1 Zn at 2.49 Å, 4 Pd (2 at 2.74 and 2 at 2.85 Å) and 4 Ba (1 at 3.18, 1 at 3.44 and 2 at 3.61 Å)", "Zn": "6 Pd at 2.49 Å and 2 Ba at 3.32 Å", "Si": "6 Pd at 2.42 Å"}, "shortest_distances_of_other_pairs_Å": {"Ba–Si": 3.99}, "lowest_mixture_of_other_formulas": [{"formula": "BaPd4Si", "space_group": "Pnma", "share_of_atoms": 0.3, "formation_energy_eV_per_atom": -0.672, "structure_is_by_analogy": true}, {"formula": "BaPd3Zn2", "space_group": "P6/mmm", "share_of_atoms": 0.3, "formation_energy_eV_per_atom": -0.656, "structure_is_from": "Alexandria"}, {"formula": "BaPd3Si", "space_group": "I4_1md", "share_of_atoms": 0.25, "formation_energy_eV_per_atom": -0.724, "structure_is_by_analogy": true}, {"formula": "BaPd2", "space_group": "Fd-3m", "share_of_atoms": 0.15, "formation_energy_eV_per_atom": -0.648, "structure_is_from": "the Materials Project"}], "energy_above_that_mixture_meV_per_atom": 65}, "notes_on_the_results": {"notes": ["The states at the Fermi level are averaged over about 0.1 eV. Its bands overlap so little that this average may be what gives it most of them, so they and the Sommerfeld coefficient are only rough.", "The formation energy is relative to bcc Ba, fcc Pd (ferromagnetic in r²SCAN, unlike the real metal; the moments lower that metal by about 10 meV per Pd atom), hcp Zn and diamond Si.", "No lower state came from starting with parallel spins.", "Any gap is under 0.05 eV, as the valence and conduction bands touch or nearly do.", "Its bands, in r²SCAN, touch or overlap only slightly, and that functional can close a real gap."]}, "run_times": {"relaxation_and_ground_state": ["The learned potential PET-MAD, first guess at the structure, which DFT may not use (10 atoms): 14 s on 4 vCPUs (AMD EPYC).", "r²SCAN single point, 6 runs (10 atoms): from 15 s (175 k-points, light settings) to 31 s (448 k-points) on 4 vCPUs (Intel Xeon), summing to 2.2 min.", "r²SCAN relaxation (10 atoms, 108 k-points, 6 steps): 25 s on 4 vCPUs (Intel Xeon).", "r²SCAN single point with band energies, 2 runs (10 atoms, 6×6×6 k-mesh): 16 s (bands at 118 k-points) and 23 s (bands at 420 k-points) on 16 vCPUs (Intel Xeon).", "r²SCAN single point with band energies, 2 runs (10 atoms, 6×6×6 k-mesh): 23 s (bands at 35 k-points) and 42 s (bands at 11 k-points) on 4 vCPUs (Intel Xeon).", "Together these used 26 vCPU-minutes."]}}